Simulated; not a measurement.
{"formula": "BaLaIr", "space_group": "R-3m", "property": "relaxed structure and formation energy", "method": {"name": "r²SCAN+rVV10", "program": "our DFT code", "known_error": "On layered crystals in our tests, it missed measured formation enthalpies by 0.08 eV per atom and volumes by 1.9% on average. Its competing phases and elements may have used any of our builds. Put on one zero, their energies agreed within 0.13 meV per atom in nine of ten, but about one magnetic run in fifty ended in another state."}, "notes": ["A learned potential took the relaxation's first steps, and DFT finished it. No distortion of lower symmetry was looked for, except any that an order of spins or orbitals brings, so the crystal may be unstable against one.", "The values with spin–orbit coupling rest on a further run, with no atom moved. All the others leave it out. In our tests on six compounds, our DFT code and VASP differed by 0.01 eV per atom on average in the coupling's effect on the formation energy.", "The hull is built from a list of measured and predicted phases of these elements, in the same method. Most of those were relaxed by a learned potential and then loosely by DFT, which in a few left the potential's cell as it was.", "In our tests the cohesive energies of 22 transition metals missed by 0.4 eV per atom on average, and a compound carries its elements' errors in proportion.", "The states at the Fermi level are averaged over about 0.1 eV.", "The formation energy is relative to bcc Ba, double hcp La and fcc Ir.", "Our list of phases has no other structure of this formula, so none was compared."], "structure": {"cell": {"a": 4.309, "c": 42.225}, "sites": [["Ba", "6c", 0, 0, 0.2161], ["La", "6c", 0, 0, 0.3757], ["Ir", "6c", 0, 0, 0.0736]], "relaxed_in": "r²SCAN+rVV10", "before_relaxation": {"source": "a calculated one from the Alexandria database", "space_group": "R-3m", "cell": {"a": 4.351, "c": 43.359}, "sites": [["Ba", "6c", 0, 0, 0.2157], ["La", "6c", 0, 0, 0.3768], ["Ir", "6c", 0, 0, 0.0735]]}}, "values": {"formation_energy_eV_per_atom": -0.4, "energy_above_hull_meV_per_atom": 109, "cohesive_energy_eV_per_atom": 5.08, "band_gap_eV": 0.0, "states_at_fermi_level_per_eV_per_atom": 0.52, "unenhanced_sommerfeld_coefficient_mJ_per_K2_per_mol_of_atoms": 1.23, "density_g_per_cm3": 6.87, "volume_Å3_per_atom": 37.72, "magnetic_order": "none", "formation_energy_with_spin_orbit_eV_per_atom": -0.359, "band_gap_with_spin_orbit_eV": 0.0, "states_at_fermi_level_with_spin_orbit_per_eV_per_atom": 0.51, "dimensions_of_bonding": 2, "is_polar": false, "nearest_neighbours_Å": {"La–Ir": 2.82, "Ba–Ir": 3.1}, "neighbours": {"Ba": "3 Ir at 3.10 Å", "La": "3 Ir at 2.82 Å", "Ir": "3 La at 2.82 Å and 3 Ba at 3.10 Å"}, "lowest_mixture_of_other_formulas": [{"formula": "Ba6Ir", "space_group": "Pnma", "share_of_atoms": 0.389, "formation_energy_eV_per_atom": -0.159, "structure_is_from": "Alexandria"}, {"formula": "La4Ir3", "space_group": "I-43d", "share_of_atoms": 0.389, "formation_energy_eV_per_atom": -0.721, "structure_is_by_analogy": true}, {"formula": "LaIr", "space_group": "P6_3/mmc", "share_of_atoms": 0.222, "formation_energy_eV_per_atom": -0.748, "structure_is_from": "Alexandria"}], "energy_above_that_mixture_meV_per_atom": 109}, "notes_on_the_results": {"notes": ["The strongest bonds, judged by their lengths, form layers, and the shortest contact between those is La–La at 4.36 Å.", "No lower state came from starting with parallel spins."]}, "run_times": {"relaxation_and_ground_state": ["The learned potential PET-MAD, first guess at the structure, which DFT may not use (6 atoms): 11 s on 4 vCPUs (AMD EPYC).", "Our DFT code, r²SCAN+rVV10 single point, 4 runs (6 atoms): from 10 s (128 k-points, light settings) to 17 s (128 k-points, spin-polarised, light settings) on 4 vCPUs (AMD EPYC), summing to 53 s.", "Our DFT code, r²SCAN+rVV10 relaxation, 2 runs (6 atoms, 6 steps): 12 s (196 k-points) and 16 s (432 k-points) on 16 vCPUs (AMD EPYC).", "Our DFT code, r²SCAN+rVV10 single point with band energies (6 atoms, 256 k-points, bands at 111 k-points): 9 s on 16 vCPUs (AMD EPYC).", "Our DFT code, r²SCAN+rVV10 single point with density of states (6 atoms, 100 k-points, 800-point k-mesh for the density of states): 14 s on 4 vCPUs (AMD EPYC).", "Our DFT code, r²SCAN+rVV10+SOC single point with density of states (6 atoms, 100 k-points, 800-point k-mesh for the density of states): 19 s on 16 vCPUs (AMD EPYC).", "Together these used 20 vCPU-minutes."]}}